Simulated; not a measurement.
{"formula": "La2Si2O7", "space_group": "P1", "property": "point defect", "of": {"defect": "La vacancy", "site": ["La", "1a", 0.0624, 0.5271, 0.481]}, "method": {"name": "HSE06 supercell at one k-point, with the atoms held where r²SCAN left them after a search in PBEsol, and corrected for its size", "program": "VASP 6.6.1, with our DFT code for the band gap and the permittivities, and pydefect 0.10.1 for the correction", "known_error": "This sort of defect wasn't checked systematically, but donors' levels deeper than 0.1 eV were 0.3 eV from measured ones on average, and anion vacancies' 0.5 eV; it binds localised holes less deeply than our study in r²SCAN, by up to 2 eV in the widest gaps."}, "notes": ["Only the nearest neighbours are listed, so longer bonds may be left out.", "The remaining notes are on the crystal's structure and ground state.", "The gap in r²SCAN is typically 20 to 30% too narrow, by our tests."], "caution": "Some of these results are doubtful; see the notes after them.", "structure": {"cell": {"a": 6.768, "b": 6.952, "c": 6.988, "alpha": 63.68, "beta": 88.03, "gamma": 88.82}, "sites": [["La", "1a", 0, 0, 0], ["La", "1a", 0.0624, 0.5271, 0.481], ["La", "1a", 0.3081, 0.003, 0.4921], ["La", "1a", 0.5745, 0.4412, 0.8538], ["Si", "1a", 0.1111, 0.4818, 0.9661], ["Si", "1a", 0.4614, 0.8725, 0.0539], ["Si", "1a", 0.5766, 0.4371, 0.3561], ["Si", "1a", 0.8082, 0.0183, 0.497], ["O", "1a", 0.0267, 0.6077, 0.0987], ["O", "1a", 0.2397, 0.6227, 0.7421], ["O", "1a", 0.2565, 0.2794, 0.0967], ["O", "1a", 0.3138, 0.9631, 0.857], ["O", "1a", 0.3205, 0.8202, 0.2652], ["O", "1a", 0.3667, 0.3552, 0.4779], ["O", "1a", 0.5556, 0.6257, 0.107], ["O", "1a", 0.6385, 0.0407, 0.01], ["O", "1a", 0.6437, 0.8488, 0.6441], ["O", "1a", 0.6755, 0.2317, 0.3233], ["O", "1a", 0.7085, 0.5079, 0.4982], ["O", "1a", 0.9316, 0.3906, 0.874], ["O", "1a", 0.9541, 0.9165, 0.3747], ["O", "1a", 0.9636, 0.1155, 0.6073]], "relaxed_in": "r²SCAN", "starting_structure": "a guess, made by putting other elements into another crystal's structure, and relaxing or resizing it with learned potentials"}, "values": {"host_band_gap_eV": 6.16, "stable_charges": null, "transition_levels": [{"charges": "+1/0", "above_valence_band_eV": 1.06, "below_conduction_band_eV": 5.1}, {"charges": "0/-3", "above_valence_band_eV": null, "below_conduction_band_eV": null}]}, "ground_state": {"method": "r²SCAN", "program": "our DFT code", "energy_above_hull_meV_per_atom": 18, "magnetic_order": "none"}, "notes_on_the_results": {"notes": ["Charges from +3 to −3 were calculated, in a supercell of 66 atoms whose images lie 9.6 Å apart. There, at one mean-value k-point, away from Γ, VASP relaxed 71 defect structures with PBEsol, and then, with r²SCAN, the best at each charge that the defect held. A relaxation stops, often at its first step in the second functional, once it is predicted to gain under 4 meV more in the first or 8 meV in the second, and that gain is counted. One that runs out of steps may have up to 50 meV left. The size correction (after Kumagai and Oba) uses a static permittivity of 11.5 to 14.9 by axis. Of three sites it is on the one that is lowest at a charge of −3, by 0.76 and 1.25 eV in PBEsol. Its other charges were started only there, and on another site its levels may differ. Of the four sites that La has, only three were calculated.", "VASP then ran HSE06 on five of the defect's structures and on the perfect cell, with the atoms held. Those are the states that were stable in r²SCAN or might become so, and the hybrid hasn't tested any other charge. The valence-band top is the perfect cell's highest level, moved by r²SCAN's step from its k-point to the true top, and the gap of 6.2 eV is HSE06's by our DFT code.", "The study in r²SCAN has these doubts. The closed shell at a charge of −1 came out unstable beside a stable open one, from whose structure it wasn't started. So a lower form or spin of it may have been missed, and its energy and levels aren't settled. By this method a hole also traps itself in the perfect crystal, by 1.00 eV, so no more than the rest of its depth binds it to the defect. The hybrid ran only on its structures, so a level beside a charge of −1 isn't settled here either.", "As the Fermi level rises through the gap, the defect's charge seems to go from +1 to 0, then −3. (+1/0) lies 1.06 eV above the valence-band top and 5.10 eV below the conduction-band bottom. (0/−3) isn't settled, and came out 1.70 eV above the valence-band top and 4.46 eV below the conduction-band bottom. It takes more than one electron at once (negative U), and there the charge −1 lies 0.24 eV higher and −2 lies 0.43 eV higher.", "Counting from the valence-band top, the study from r²SCAN's energies, in the same gap, has (+1/0) at 0.99 eV; (0/−2) unsettled at 1.48 eV; (−2/−3) at 1.96 eV. That study's energy at a charge of −2 isn't plain r²SCAN's, whose self-interaction tends to spread a carrier. The trapped hole's energy is taken from its orbital, as calculated in the same structure without that carrier. Not all of that study's levels are settled.", "At a charge of −3, its 8 nearest O (at first 2.36 to 2.69 Å away) move by up to 0.3 Å outwards. At a charge of 0, with one unpaired electron and 71% of the atoms' spin on one O, one O atom nearby moves 1.5 Å towards the site, and then has 1 O at 1.37 Å. At a charge of +1, one O atom nearby moves 1.8 Å towards the site, and then has 2 O at 1.42 to 1.51 Å.", "At a charge of 0, HSE06 leaves a force of 1.5 eV/Å, net of any in the perfect cell, on an atom, so that state might gain up to some tenths of an eV by relaxing. With self-interaction taken out, the study in r²SCAN traps a hole 1.96 eV from the valence-band top, at a charge of −2. Methods can differ by half an eV or more on such a carrier, even on one structure.", "At a charge of +3, +1 and −1 at least one starting structure didn't settle, or rearranged the whole cell, and is left out. At a charge of −1 or above, the vacancy's holes can bond the anions around it in many ways. So further starting structures brought those anions together, or moved one towards the empty site. The most promising new structures, if any, were also relaxed in r²SCAN, and count where it finds them clearly lower. A still lower one isn't ruled out. Much of the conduction-band bottom lies on La, whose 4f levels r²SCAN misplaces, so the defect's levels are less sure than usual.", "In the study in r²SCAN, the last hole at a charge of +1 is bound hardly more deeply, if at all, than one that traps itself in the perfect crystal, which gains 1.00 eV with its self-interaction avoided. So it may belong or pass to the host, and that charge may not be stable. HSE06 often makes so wide a gap too narrow, by a few tenths of an eV or, in the widest, by over 2 eV, so levels may lie further from one edge or both than is given, and one just inside the true gap may be missed.", "The remaining notes are on the crystal's structure and ground state.", "The crystal lies 18 meV per atom above another structure of this formula, in space group P4_1."]}, "run_times": {"this_property": ["Our DFT code, r²SCAN single point (22 atoms, 36 k-points): 34 s on 4 vCPUs (Intel Xeon).", "Our DFT code, HSE06 single point with band energies (22 atoms, 3×3×3 k-mesh, bands at 2 k-points): 97 s on 16 vCPUs (AMD EPYC).", "Our DFT code, r²SCAN single point with band energies (22 atoms, 72 k-points, bands at 4 k-points): 18 s on 16 vCPUs (Intel Xeon).", "Our DFT code, r²SCAN DFPT Γ-point phonons, permittivity and Born charges with their ground state (22 atoms, 36 k-points, further k-points of its own for the field's response): 75 s on 16 vCPUs (AMD EPYC).", "pydefect, finite-size charge corrections, 89 runs: 1 to 5 s each on 4 vCPUs, summing to 3.6 min.", "Its runs, timed or not, include those on the perfect crystal, and the semilocal search for the defect's structures."]}}